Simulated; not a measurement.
{"formula": "Sc2MgAg6", "space_group": "C2/m", "property": "relaxed structure and formation energy", "method": {"name": "r²SCAN", "program": "dft", "known_error": "On alloys and other crystals with few anions or none in our tests, it missed measured formation enthalpies by 0.05 eV per atom and volumes by 1.5% on average. Its competing phases and elements may have used any of our builds. Put on one zero, their energies agreed within 0.13 meV per atom in nine of ten, but about one magnetic run in fifty ended in another state."}, "notes": ["A learned potential took the relaxation's first steps, and DFT finished it. No distortion of lower symmetry was looked for, except any that an order of spins or orbitals brings, so the crystal may be unstable against one.", "The hull is built from a list of measured and predicted phases of these elements, in the same method. Most of those were relaxed by a learned potential and then loosely by DFT, which in a few left the potential's cell as it was.", "In our tests the cohesive energies of 22 transition metals missed by 0.4 eV per atom on average, and a compound carries its elements' errors in proportion.", "The states at the Fermi level are averaged over about 0.1 eV.", "A label such as Ag1 counts that element's sites, in the structure's order.", "The formation energy is relative to hcp Sc (ferromagnetic in r²SCAN, unlike the real metal; the moments lower that metal by about 40 meV per Sc atom), hcp Mg and fcc Ag.", "Our list of phases has no other structure of this formula, so none was compared."], "values": {"formation_energy_eV_per_atom": -0.195, "energy_above_hull_meV_per_atom": 52, "cohesive_energy_eV_per_atom": 3.19, "band_gap_eV": 0.0, "states_at_fermi_level_per_eV_per_atom": 0.49, "unenhanced_sommerfeld_coefficient_mJ_per_K2_per_mol_of_atoms": 1.16, "density_g_per_cm3": 7.62, "volume_Å3_per_atom": 18.43, "magnetic_order": "none", "dimensions_of_bonding": 3, "is_polar": false, "nearest_neighbours_Å": {"Ag–Ag": 2.85, "Mg–Ag": 2.86, "Sc–Ag": 2.88}, "neighbours": {"Sc": "10 Ag at 2.88 to 2.95 Å, 2 Mg at 3.51 Å and 2 Sc at 3.59 Å", "Mg": "10 Ag at 2.86 to 2.97 Å", "Ag1": "5 Ag at 2.85 to 3.00 Å, 3 Mg (1 at 2.86, 1 at 2.93 and 1 at 2.97 Å) and 2 Sc at 2.89 Å", "Ag2": "5 Ag at 2.87 to 2.96 Å, 4 Sc at 2.88 to 2.95 Å and 1 Mg at 2.92 Å"}, "lowest_mixture_of_other_formulas": [{"formula": "ScAg2", "space_group": "I4/mmm", "share_of_atoms": 0.667, "formation_energy_eV_per_atom": -0.292, "structure_is_from": "the Materials Project"}, {"formula": "MgAg3", "space_group": "Cmcm", "share_of_atoms": 0.222, "formation_energy_eV_per_atom": -0.13, "structure_is_by_analogy": true}, {"formula": "MgAg", "space_group": "Pm-3m", "share_of_atoms": 0.111, "formation_energy_eV_per_atom": -0.211, "structure_is_from": "the Materials Project"}], "energy_above_that_mixture_meV_per_atom": 52}, "structure": {"cell": {"a": 5.045, "b": 14.972, "c": 5.003, "beta": 118.61}, "sites": [["Sc", "4g", 0, 0.1647, 0], ["Mg", "2c", 0, 0, 0.5], ["Ag", "4i", 0.3385, 0, 0.1758], ["Ag", "8j", 0.1657, 0.3322, 0.3324]], "relaxed_in": "r²SCAN", "before_relaxation": {"source": "a calculated one from the Alexandria database", "space_group": "C2/m", "cell": {"a": 5.091, "b": 15.129, "c": 5.05, "beta": 118.9}, "sites": [["Sc", "4g", 0, 0.1652, 0], ["Mg", "2c", 0, 0, 0.5], ["Ag", "4i", 0.3356, 0, 0.1735], ["Ag", "8j", 0.1661, 0.3324, 0.3323]]}}, "notes_on_the_results": {"notes": ["No lower state came from starting with parallel or opposed spins."]}, "run_times": {"relaxation_and_ground_state": ["The learned potential PET-MAD, first guess at the structure, which DFT may not use (9 atoms): 12 s on 4 vCPUs (AMD EPYC).", "r²SCAN single point, 6 runs (9 atoms): from 12 s (192 k-points, light settings) to 36 s (192 k-points, spin-polarised, light settings) on 4 vCPUs (AMD EPYC), summing to 2.1 min.", "r²SCAN single point, 5 runs: from 13 s (9 atoms, 600 k-points) to 19 s (18 atoms, 96 k-points, spin-polarised, light settings) on 16 vCPUs (AMD EPYC), summing to 76 s.", "r²SCAN relaxation (9 atoms, 240 k-points, 5 steps): 13 s on 16 vCPUs (AMD EPYC).", "r²SCAN single point with band energies (9 atoms, 320 k-points, bands at 473 k-points): 14 s on 16 vCPUs (AMD EPYC).", "Together these used 37 vCPU-minutes."]}}